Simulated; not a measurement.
{"formula": "NbIrSe4", "space_group": "Cm", "property": "orbital make-up of the electronic states", "method": {"name": "r²SCAN+rVV10, with Löwdin's projections of the states", "program": "our DFT code", "known_error": "In our tests on 61 crystals, our DFT code and VASP agreed within 0.05 eV on a centre and 1 point on a share nine times in ten, but another choice of orbitals often changes a share by 10 to 60% of itself, and typically moves a centre by 0.1 eV, or by 0.3 for an early metal's d and 0.7 for a metal's p."}, "notes": ["Our DFT code projects the states on free atoms' orbitals, made orthogonal by Löwdin's method, and our own script averages over energy, so counts and shares are approximate.", "A shell's centre is the mean energy of the middle 80% of its filled states, over all its element's atoms, and its marks are the means around their 10% and 90% points. Its count includes its share of the bonds, so a formally empty shell has one too.", "Energies are from the valence-band top, and states are counted down to −12 eV, or −17 for Nb 4d and Se 4p. A shell may have gaps between its marks, so its centre is a mean and needn't be a level. Weight in a distant band can pull a mark far out, and the centre too.", "The shares of the highest filled and the lowest empty state are means over any states that are degenerate with them. Those within 0.3 eV can differ, since a flatter band nearby can outweigh that state.", "The rest of the states lies in shells that aren't named, such as most elements' outer s, or in no orbital, as between the atoms. Most metals' empty p shells aren't projected on, so their neighbours' counts and shares take in part of that weight.", "These states are calculated without spin–orbit coupling, which would split Ir 5d and Se 4p."], "caution": "The crystal's structure or ground state is in some doubt; see the notes after the results.", "values": {"filled_shells": {"Ir 5d": {"electrons_per_atom": 7.6, "centre_eV": -3.32, "lower_mark_eV": -5.4, "upper_mark_eV": -1.1}, "Nb 4d": {"electrons_per_atom": 4.0, "centre_eV": null, "lower_mark_eV": null, "upper_mark_eV": -1.0}, "Se 4p": {"electrons_per_atom": 4.3, "centre_eV": -3.25, "lower_mark_eV": -5.7, "upper_mark_eV": -0.9}}, "shares_within_0.3_eV_of_the_valence_band_top_percent": {"Se 4p": 80, "Nb 4d": 9, "Ir 5d": 8, "the rest": 3}, "shares_within_0.3_eV_of_the_conduction_band_bottom_percent": {"Nb 4d": 63, "Se 4p": 26, "Ir 5d": 6, "the rest": 5}, "shares_of_the_highest_filled_state_percent": {"Se 4p": 93, "Ir 5d": 3, "Nb 4d": 2, "the rest": 2}, "shares_of_the_lowest_empty_state_percent": {"Nb 4d": 65, "Se 4p": 24, "Ir 5d": 7, "the rest": 4}}, "structure": {"cell": {"a": 13.208, "b": 3.598, "c": 5.873, "beta": 109.68}, "sites": [["Ir", "2a", 0, 0, 0], ["Nb", "2a", 0.49, 0, 0.5967], ["Se", "2a", 0.1034, 0, 0.4494], ["Se", "2a", 0.3927, 0, 0.1084], ["Se", "2a", 0.6344, 0, 0.9905], ["Se", "2a", 0.8526, 0, 0.5953]], "relaxed_in": "r²SCAN+rVV10", "starting_structure": "a calculated one from the Alexandria database"}, "ground_state": {"method": "r²SCAN+rVV10", "program": "our DFT code", "energy_above_hull_meV_per_atom": 10, "magnetic_order": "none"}, "notes_on_the_results": {"notes": ["Part of Nb 4d lies far down, among the s bands, which pull its lower mark down to −8.9 eV, and can pull its centre too, which comes out at −3.25 eV, so neither is given as a value.", "The remaining notes are on the crystal's structure and ground state.", "The crystal lies 10 meV per atom above another structure of this formula, one built by analogy with a form of NbIrTe₄, in space group Pmn2_1.", "In r²SCAN+rVV10, a gap as narrow as this crystal's is often half the real one, or less."]}, "run_times": {"this_property": ["Our DFT code, r²SCAN+rVV10 single point with density of states (6 atoms, 486 k-points, 2,560-point k-mesh for the density of states): 43 s on 16 vCPUs (AMD EPYC)."]}}